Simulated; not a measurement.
{"formula": "Gd4Ga2O9", "space_group": "P2_1/c", "property": "phonon spectrum", "method": {"name": "harmonic phonons by finite displacements in r²SCAN", "program": "The DFT code for the forces and phonopy 4.13 for the interpolation, with our own scripts for the force constants and sums", "known_error": "In our tests of r²SCAN on magnetic insulators, mostly with a U, the highest optical frequency at Γ, without any longitudinal shift, was typically 1% from the measured one and at worst 35% (17 crystals), and the entropy, which lacks the spins' part, up to 22% too low (4)."}, "notes": ["The force constants are from frozen waves at 8 distinct wavevectors, on a superlattice that is at least 15 Å across.", "The LO–TO splitting is from Born charges and ε∞ found by perturbation theory with PBEsol, on the crystal as relaxed in PBEsol, so the longitudinal modes and the highest frequency are less sure than the rest.", "The sums over the modes are given whether or not the crystal survives to each temperature, and leave out anharmonicity, thermal expansion and the spins' part.", "An instability between the calculated wavevectors could be missed, as could a weak one to a uniform strain.", "The Debye temperature is that of a Debye spectrum with the same mean frequency, and can lie far from the usual one, which rests on the sound waves.", "The dispersion's lines are in the reciprocal axes of the conventional cell, and run from Γ up to the wave that doubles the primitive cell. A point with * is interpolated, which is least sure for the lowest branches, and can make a real mode imaginary. At ζ = 0 the longitudinal modes have their shift for that direction. Only the lowest and the highest modes are listed, and … stands for the rest.", "Wavevectors q are in the reciprocal axes of the conventional cell.", "The remaining notes are on the crystal's structure and ground state.", "The gap in r²SCAN is typically 20 to 30% too narrow, by our tests.", "r²SCAN can choose the wrong magnetic order, or give one to a crystal that really has none."], "caution": "The crystal's structure or ground state is in some doubt; see the notes after the results.", "values": {"has_imaginary_modes": false, "highest_frequency_cm-1": 799, "optical_frequencies_at_gamma_cm-1": [59, 68, 68, 68, 70, 75, 79, 81, 83, 84, 87, 88, 88, 90, 92, 94, 97, 98, 98, 99, 101, 101, 106, 110, 112, 113, 117, 118, 119, 121, 123, 131, 132, 132, 132, 135, 136, 136, 140, 140, 144, 146, 148, 150, 154, 158, 161, 162, 165, 175, 176, 176, 176, 185, 186, 188, 188, 190, 195, 197, 198, 200, 205, 205, 214, 220, 220, 221, 222, 226, 227, 228, 230, 234, 235, 243, 244, 248, 261, 263, 265, 268, 272, 272, 272, 277, 279, 279, 286, 287, 289, 290, 290, 298, 298, 301, 302, 304, 315, 322, 323, 332, 333, 333, 336, 337, 337, 338, 339, 345, 348, 349, 350, 352, 354, 355, 361, 365, 366, 367, 369, 371, 372, 374, 377, 382, 393, 395, 401, 401, 401, 401, 411, 418, 436, 452, 462, 462, 469, 476, 476, 477, 493, 494, 498, 508, 513, 520, 540, 598, 602, 613, 615, 626, 627, 642, 647, 653, 654, 655, 666, 677, 678, 678, 686, 688, 714, 718, 725, 726, 730, 737, 748, 790, 792, 792, 794], "frequencies_at_zone_boundary_cm-1": {"q = (0, 0, 1/2)": [41, 41, 43, 43, 61, 61, 74, 74, 76, 76, 82, 82, 84, 84, 89, 89, 89, 89, 92, 92, 96, 96, 101, 101, 108, 108, 111, 111, 114, 114, 118, 118, 123, 123, 126, 126, 134, 134, 137, 137, 139, 139, 140, 140, 144, 144, 154, 154, 156, 156, 168, 168, 173, 173, 181, 181, 185, 185, 188, 188, 195, 195, 199, 199, 201, 201, 209, 209, 217, 217, 225, 225, 228, 228, 232, 232, 238, 238, 243, 243, 253, 253, 264, 264, 271, 271, 273, 273, 277, 277, 284, 284, 289, 289, 298, 298, 300, 300, 306, 306, 313, 313, 322, 322, 331, 331, 334, 334, 340, 340, 343, 343, 344, 344, 351, 351, 353, 353, 362, 362, 363, 363, 369, 369, 375, 375, 380, 380, 390, 390, 398, 398, 401, 401, 410, 410, 441, 441, 459, 459, 469, 469, 476, 476, 484, 484, 503, 503, 513, 513, 537, 537, 601, 601, 613, 613, 628, 628, 643, 643, 654, 654, 665, 665, 678, 678, 687, 687, 717, 717, 723, 723, 726, 726, 747, 747, 791, 791, 793, 793], "q = (0, 1/2, 0)": [43, 43, 46, 46, 67, 67, 71, 71, 75, 75, 76, 76, 84, 84, 86, 86, 92, 92, 92, 92, 102, 102, 105, 105, 106, 106, 110, 110, 112, 112, 118, 118, 120, 120, 127, 127, 131, 131, 137, 137, 141, 141, 145, 145, 149, 149, 151, 151, 156, 156, 158, 158, 175, 175, 181, 181, 184, 184, 190, 190, 194, 194, 199, 199, 204, 204, 210, 210, 220, 220, 222, 222, 230, 230, 230, 230, 242, 242, 246, 246, 251, 251, 265, 265, 268, 268, 275, 275, 277, 277, 283, 283, 289, 289, 293, 293, 295, 295, 304, 304, 314, 314, 322, 322, 328, 328, 336, 336, 340, 340, 345, 345, 347, 347, 352, 352, 356, 356, 359, 359, 363, 363, 366, 366, 374, 374, 382, 382, 392, 392, 393, 393, 406, 406, 412, 412, 444, 444, 459, 459, 471, 471, 476, 476, 484, 484, 499, 499, 512, 512, 532, 532, 608, 608, 610, 610, 640, 640, 643, 643, 650, 650, 672, 672, 677, 677, 684, 684, 710, 710, 716, 716, 734, 734, 748, 748, 791, 791, 793, 793], "q = (0, 1/2, 1/2)": [47, 47, 53, 53, 62, 62, 67, 67, 74, 74, 79, 79, 83, 83, 88, 88, 89, 89, 96, 96, 100, 100, 105, 105, 108, 108, 113, 113, 116, 116, 119, 119, 120, 120, 127, 127, 130, 130, 136, 136, 138, 138, 142, 142, 143, 143, 151, 151, 155, 155, 160, 160, 174, 174, 179, 179, 186, 186, 192, 192, 197, 197, 200, 200, 204, 204, 205, 205, 220, 220, 223, 223, 229, 229, 235, 235, 238, 238, 241, 241, 257, 257, 266, 266, 268, 268, 275, 275, 277, 277, 278, 278, 292, 292, 295, 295, 298, 298, 304, 304, 319, 319, 323, 323, 330, 330, 336, 336, 339, 339, 345, 345, 345, 345, 347, 347, 355, 355, 363, 363, 363, 363, 369, 369, 372, 372, 378, 378, 386, 386, 399, 399, 407, 407, 408, 408, 450, 450, 453, 453, 466, 466, 472, 472, 490, 490, 500, 500, 517, 517, 531, 531, 606, 606, 609, 609, 638, 638, 643, 643, 656, 656, 666, 666, 677, 677, 680, 680, 710, 710, 721, 721, 732, 732, 749, 749, 792, 792, 792, 792], "q = (1/2, 0, 0)": [59, 61, 66, 67, 69, 73, 74, 76, 76, 78, 79, 81, 82, 84, 84, 88, 89, 91, 92, 95, 100, 104, 106, 107, 110, 113, 114, 114, 114, 121, 121, 123, 125, 125, 129, 130, 131, 133, 134, 139, 139, 140, 147, 151, 152, 153, 154, 154, 156, 160, 160, 163, 167, 170, 172, 174, 176, 177, 185, 187, 187, 189, 190, 201, 201, 202, 203, 214, 216, 218, 219, 219, 220, 224, 227, 230, 233, 233, 234, 235, 241, 244, 247, 255, 261, 265, 267, 269, 279, 283, 290, 292, 297, 299, 300, 304, 305, 309, 312, 313, 318, 318, 318, 330, 334, 336, 338, 338, 338, 344, 345, 346, 347, 349, 352, 353, 355, 356, 357, 359, 363, 363, 366, 376, 381, 382, 384, 387, 387, 392, 393, 395, 401, 402, 406, 414, 442, 453, 456, 459, 466, 468, 478, 478, 487, 490, 494, 507, 510, 515, 522, 534, 602, 610, 619, 620, 628, 632, 644, 654, 661, 668, 671, 675, 676, 683, 685, 687, 695, 702, 704, 705, 723, 727, 731, 741, 794, 795, 796, 799], "q = (1/2, 1/2, 1/2)": [63, 63, 66, 66, 68, 68, 71, 71, 74, 74, 78, 78, 81, 81, 83, 83, 91, 91, 92, 92, 103, 103, 105, 105, 115, 115, 116, 116, 123, 123, 128, 128, 130, 130, 131, 131, 135, 135, 138, 138, 141, 141, 143, 143, 148, 148, 149, 149, 155, 155, 163, 163, 168, 168, 175, 175, 181, 181, 187, 187, 189, 189, 190, 190, 203, 203, 211, 211, 216, 216, 219, 219, 223, 223, 224, 224, 232, 232, 236, 236, 246, 246, 254, 254, 264, 264, 267, 267, 271, 271, 288, 288, 297, 297, 306, 306, 309, 309, 314, 314, 321, 321, 328, 328, 335, 335, 338, 338, 344, 344, 345, 345, 348, 348, 352, 352, 355, 355, 356, 356, 361, 361, 368, 368, 377, 377, 380, 380, 393, 393, 400, 400, 401, 401, 413, 413, 452, 452, 453, 453, 466, 466, 470, 470, 489, 489, 500, 500, 510, 510, 532, 532, 607, 607, 620, 620, 643, 643, 646, 646, 661, 661, 671, 671, 679, 679, 685, 685, 698, 698, 699, 699, 732, 732, 734, 734, 795, 795, 797, 797], "q = (1/2, 0, 1/2)": [63, 63, 66, 66, 67, 67, 75, 75, 78, 78, 81, 81, 82, 82, 86, 86, 94, 94, 97, 97, 100, 100, 104, 104, 110, 110, 116, 116, 118, 118, 121, 121, 124, 124, 128, 128, 133, 133, 137, 137, 142, 142, 145, 145, 149, 149, 151, 151, 156, 156, 162, 162, 170, 170, 170, 170, 180, 180, 186, 186, 191, 191, 194, 194, 202, 202, 210, 210, 212, 212, 220, 220, 224, 224, 227, 227, 230, 230, 237, 237, 247, 247, 250, 250, 262, 262, 268, 268, 274, 274, 295, 295, 298, 298, 304, 304, 306, 306, 312, 312, 319, 319, 322, 322, 336, 336, 338, 338, 344, 344, 346, 346, 349, 349, 352, 352, 354, 354, 361, 361, 364, 364, 369, 369, 380, 380, 384, 384, 387, 387, 396, 396, 401, 401, 411, 411, 452, 452, 459, 459, 465, 465, 474, 474, 490, 490, 502, 502, 506, 506, 533, 533, 605, 605, 623, 623, 628, 628, 658, 658, 661, 661, 671, 671, 679, 679, 684, 684, 699, 699, 701, 701, 727, 727, 736, 736, 795, 795, 797, 797], "q = (1/2, 1/2, 0)": [63, 63, 65, 65, 68, 68, 70, 70, 76, 76, 81, 81, 82, 82, 83, 83, 87, 87, 92, 92, 102, 102, 111, 111, 114, 114, 115, 115, 118, 118, 124, 124, 129, 129, 134, 134, 135, 135, 138, 138, 141, 141, 146, 146, 149, 149, 153, 153, 159, 159, 164, 164, 168, 168, 174, 174, 176, 176, 183, 183, 189, 189, 193, 193, 203, 203, 207, 207, 216, 216, 222, 222, 223, 223, 226, 226, 230, 230, 238, 238, 244, 244, 249, 249, 262, 262, 272, 272, 275, 275, 292, 292, 299, 299, 304, 304, 307, 307, 311, 311, 317, 317, 326, 326, 336, 336, 339, 339, 344, 344, 346, 346, 348, 348, 351, 351, 354, 354, 359, 359, 363, 363, 365, 365, 376, 376, 385, 385, 395, 395, 396, 396, 402, 402, 412, 412, 450, 450, 453, 453, 466, 466, 469, 469, 493, 493, 501, 501, 511, 511, 530, 530, 613, 613, 614, 614, 642, 642, 647, 647, 655, 655, 674, 674, 675, 675, 690, 690, 698, 698, 704, 704, 725, 725, 737, 737, 794, 794, 797, 797]}, "dispersion_cm-1": {"(ζ, 0, 0)": {"ζ = 0": [0, 0, 0, 59, 68, 68, 68, 70, 75, 79, 82, 83, 84, 87, 88, 88, 91, 92, "…", 748, 792, 792, 792, 794], "ζ = 1/4*": [32, 36, 60, 63, 65, 70, 72, 74, 78, 80, 80, 82, 84, 87, 89, "…", 745, 793, 794, 795, 796], "ζ = 1/2": [59, 61, 66, 67, 69, 73, 74, 76, 76, 78, 79, 81, 82, 83, 84, "…", 741, 794, 795, 796, 799]}, "(0, ζ, 0)": {"ζ = 0": [0, 0, 0, 59, 68, 68, 68, 70, 75, 79, 81, 83, 84, 87, 88, 88, 91, 92, "…", 756, 790, 792, 792, 794], "ζ = 1/4*": [22, 24, 41, 57, 63, 68, 68, 71, 74, 76, 77, 80, 84, 86, 87, "…", 754, 790, 791, 792, 794], "ζ = 1/2": [43, 43, 46, 46, 67, 67, 71, 71, 75, 75, 76, 76, 84, 84, 86, 86, 92, 92, 92, 92, 102, 102, 105, 105, 106, 106, 110, 110, 112, 112, "…", 716, 716, 734, 734, 748, 748, 791, 791, 793, 793]}, "(0, 0, ζ)": {"ζ = 0": [0, 0, 0, 59, 68, 68, 68, 70, 75, 79, 81, 83, 84, 87, 88, 88, 91, 92, "…", 748, 790, 792, 792, 794], "ζ = 1/4*": [22, 22, 38, 57, 58, 66, 70, 73, 74, 80, 82, 83, 84, 84, 85, "…", 748, 790, 791, 792, 794], "ζ = 1/2": [41, 41, 43, 43, 61, 61, 74, 74, 76, 76, 82, 82, 85, 85, 89, 89, 89, 89, 92, 92, 96, 96, 101, 101, 108, 108, 111, 111, 114, 114, "…", 723, 723, 726, 726, 747, 747, 791, 791, 793, 793]}}, "density_of_states": {"bin_width_cm-1": 40, "percent_of_modes": [0, 6, 11, 11, 8, 8, 6, 7, 10, 7, 2, 4, 3, 1, 0, 3, 4, 3, 2, 2]}, "mean_frequency_cm-1": 318, "mean_frequency_by_element_cm-1": {"Gd": 133, "Ga": 260, "O": 412}, "debye_temperature_of_the_mean_frequency_K": 609, "widest_gap_cm-1": 58, "branch_groups": [{"branches": 136, "range_cm-1": [0, 418], "kinetic_energy_percent": {"O": 50, "Gd": 35, "Ga": 16}}, {"branches": 16, "range_cm-1": [432, 540], "kinetic_energy_percent": {"O": 95}}, {"branches": 24, "range_cm-1": [598, 756], "kinetic_energy_percent": {"O": 90}}, {"branches": 4, "range_cm-1": [790, 799], "kinetic_energy_percent": {"O": 96}}], "zero_point_energy_meV_per_atom": 59.1, "vibrational_free_energy_meV_per_atom": {"50 K": 59, "100 K": 57, "200 K": 45, "298 K": 26, "600 K": -71, "1000 K": -257}, "vibrational_entropy_J_per_K_mol_atoms": {"50 K": 1.8, "100 K": 6.4, "200 K": 15.4, "298 K": 22.7, "600 K": 38.1, "1000 K": 50.3}, "isochoric_heat_capacity_J_per_K_mol_atoms": {"50 K": 3.9, "100 K": 9.5, "200 K": 16.5, "298 K": 20.0, "600 K": 23.4, "1000 K": 24.4}, "isochoric_specific_heat_at_298_K_J_per_g_K": 0.328, "mean_on_site_force_constant_N_per_m": {"Gd": 208, "Ga": 392, "O": 192}, "rms_displacement_along_one_axis_at_298_K_Å": {"Gd": 0.071, "Ga": 0.068, "O": 0.087}, "rms_displacement_along_one_axis_at_0_K_Å": {"Gd": 0.032, "Ga": 0.036, "O": 0.058}, "rms_displacement_by_axis_at_298_K_Å": {"Gd": {"a": 0.067, "b": 0.069, "c": 0.075}, "Ga": {"a": 0.071, "b": 0.067, "c": 0.066}, "O": {"a": 0.085, "b": 0.084, "c": 0.092}}}, "structure": {"cell": {"a": 7.505, "b": 10.684, "c": 11.408, "beta": 108.21}, "sites": [["Gd", "4e", 0.0839, 0.1156, 0.4093], ["Gd", "4e", 0.235, 0.6141, 0.7175], ["Gd", "4e", 0.2756, 0.0953, 0.8021], ["Gd", "4e", 0.4083, 0.631, 0.0593], ["Ga", "4e", 0.0851, 0.6777, 0.3877], ["Ga", "4e", 0.4488, 0.1725, 0.122], ["O", "4e", 0.0226, 0.5221, 0.3224], ["O", "4e", 0.0342, 0.2285, 0.7487], ["O", "4e", 0.1153, 0.7378, 0.5422], ["O", "4e", 0.189, 0.0044, 0.6048], ["O", "4e", 0.317, 0.2365, 0.9726], ["O", "4e", 0.32, 0.7314, 0.3848], ["O", "4e", 0.335, 0.0016, 0.3923], ["O", "4e", 0.4326, 0.0052, 0.142], ["O", "4e", 0.4773, 0.2417, 0.7675]], "relaxed_in": "r²SCAN", "starting_structure": "a calculated one from the Materials Project"}, "ground_state": {"method": "r²SCAN", "program": "dft", "energy_above_hull_meV_per_atom": 27, "magnetic_order": "antiferromagnetic", "kind_of_order_is_decided_in_this_method": false}, "notes_on_the_results": {"notes": ["The optical frequencies at Γ are without the shift of the longitudinal modes, which takes none above the highest.", "The zone's boundary is listed only where a wave doubles the cell. The softest mode there has 75% of its kinetic energy on Gd, 13% on O and 12% on Ga, and moves the atoms mostly along a.", "The forces are those of its calculated antiferromagnetic order at 0 K.", "The remaining notes are on the crystal's structure and ground state.", "The magnetic order is undecided, since the lowest states are too close to rank with confidence."]}, "run_times": {"this_property": ["r²SCAN single point, 252 runs (spin-polarised): from 57 s (60 atoms, 16 k-points) to 8.6 min (120 atoms, 8 k-points) on 16 vCPUs, summing to 13 h.", "r²SCAN single point, 67 runs (60 atoms, 16 k-points, spin-polarised): 2.8 to 11 min each on 4 vCPUs, summing to 5.5 h.", "r²SCAN single point, 92 runs (spin-polarised): from 5 s (60 atoms, 16 k-points) to 8 s (120 atoms, 8 k-points) on one H100 GPU, summing to 11 min.", "PBEsol single point (60 atoms, 12 k-points, spin-polarised): 59 s on 4 vCPUs (AMD EPYC 9R45).", "PBEsol single point (60 atoms, 48 k-points, spin-polarised): 5 s on one H100 GPU.", "PBEsol relaxation (60 atoms, 12 k-points, spin-polarised, 6 steps): 6 s on one H100 GPU.", "PBEsol single point with band energies, 2 runs (60 atoms, 48 k-points, spin-polarised): 1.7 min (bands at 5 k-points) and 3.4 min (bands at 54 k-points) on 16 vCPUs (AMD EPYC).", "PBEsol DFPT permittivity and Born charges with their ground state (60 atoms, 12 k-points, 48-point k-mesh for the field's response in a reduced basis, spin-polarised): 20 min on 32 vCPUs (AMD EPYC).", "phonopy, phonon spectrum and thermal properties from given force constants (60 atoms): 34 s on 4 vCPUs (Intel Xeon).", "phonopy, phonon density of states from given force constants (60 atoms): 8 s on 4 vCPUs (AMD EPYC).", "phonopy, phonon dispersion from given force constants (60 atoms): 4 s on 4 vCPUs (Intel Xeon).", "Together these used 246 vCPU-hours and 11 min of an H100."]}}